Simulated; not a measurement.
{"formula": "DyFe2PaO8", "space_group": "I-4m2", "property": "relaxed structure and formation energy", "method": {"name": "r²SCAN+U (U = 2.5 eV on Fe)", "program": "Our DFT code, and our DFT code for spin–orbit coupling", "known_error": "On oxides and halides with a U in our tests, it missed measured formation enthalpies by 0.03 eV per atom and volumes by 1% on average."}, "notes": ["A learned potential took the relaxation's first steps, and DFT finished it. No distortion of lower symmetry was looked for, except any that an order of spins or orbitals brings, so the crystal may be unstable against one.", "The values with spin–orbit coupling rest on a further run, with no atom moved and the spins started along c. All the others leave it out. With Pa to Cm we haven't tested the coupling's effect on the formation energy against measurement, and it can differ much between functionals and between programs.", "The hull is built from a list of measured and predicted phases of these elements, in the same method. Most of those were relaxed by a learned potential and then loosely by DFT, which in a few left the potential's cell as it was.", "The energies of the metals with a U, and of O₂, F₂ and Cl₂, each have a shift that is fitted to measured formation enthalpies.", "A label such as Fe1 counts that element's sites, in the structure's order.", "Our list of phases has no other structure of this formula, so none was compared.", "Few compounds of Pa have been made, so a missing competing phase is likelier than usual.", "Dy is calculated as trivalent, with its 4f electrons held in the core, so their moment and levels are left out. Its PAW file is pslibrary's, regenerated with an added f projector that was set by agreement with VASP.", "Protactinium has no stable isotope, so this crystal is radioactive.", "Its gap is called direct or indirect in the zone of the magnetic cell, which is twice as large as the crystal's primitive cell and folds its bands.", "In our tests on oxides, the gap in r²SCAN with a U missed measured ones by 0.5 eV on average, and was about as often too wide as too narrow.", "With spin–orbit coupling a gap in r²SCAN+U is usually too narrow, so it needn't be nearer the real one than the gap without.", "r²SCAN+U can choose the wrong magnetic order, or give one to a crystal that really has none."], "caution": "Some of these results are doubtful; see the notes after them.", "structure": {"cell": {"a": 6.998, "c": 6.55}, "sites": [["Dy", "2a", 0, 0, 0], ["Fe", "2b", 0, 0, 0.5], ["Fe", "2c", 0, 0.5, 0.25], ["Pa", "2d", 0, 0.5, 0.75], ["O", "8i", 0.1933, 0, 0.3013], ["O", "8i", 0.3247, 0, 0.9307]], "relaxed_in": "r²SCAN+U (U = 2.5 eV on Fe)", "before_relaxation": {"source": "a calculated one from the Alexandria database", "space_group": "I-4m2", "cell": {"a": 7.072, "c": 6.604}, "sites": [["Dy", "2a", 0, 0, 0], ["Fe", "2b", 0, 0, 0.5], ["Fe", "2c", 0, 0.5, 0.25], ["Pa", "2d", 0, 0.5, 0.75], ["O", "8i", 0.1937, 0, 0.3032], ["O", "8i", 0.3226, 0, 0.9366]]}}, "values": {"formation_energy_eV_per_atom": -2.583, "energy_above_hull_meV_per_atom": 195, "band_gap_eV": 0.5, "gap_is_direct": false, "least_direct_gap_eV": 0.67, "density_g_per_cm3": 6.56, "volume_Å3_per_atom": 13.36, "magnetic_order_without_4f_moments": "antiferromagnetic", "kind_of_order_is_decided_in_this_method": true, "net_moment_without_4f_moments_μB_per_formula_unit": 0.0, "formation_energy_with_spin_orbit_eV_per_atom": -2.591, "band_gap_with_spin_orbit_eV": 0.39, "dimensions_of_bonding": 3, "is_polar": false, "nearest_neighbours_Å": {"Fe–O": 1.71, "Pa–O": 2.17, "Dy–O": 2.32}, "neighbours": {"Dy": "8 O (4 at 2.32 and 4 at 2.39 Å) [distorted DyO₈ triangular dodecahedron]", "Fe1": "4 O at 1.88 Å [FeO₄ tetrahedron, angles 92 to 119°]", "Fe2": "4 O at 1.71 Å [FeO₄ tetrahedron, angles 92 to 119°]", "Pa": "8 O (4 at 2.17 and 4 at 2.42 Å)", "O1": "1 Fe at 1.88 Å, 1 Pa at 2.17 Å and 1 Dy at 2.39 Å", "O2": "1 Fe at 1.71 Å, 1 Dy at 2.32 Å and 1 Pa at 2.42 Å"}, "shortest_distances_of_other_pairs_Å": {"Dy–Fe": 3.28, "Fe–Pa": 3.28, "Dy–Pa": 3.86, "Fe–Fe": 3.86}, "lowest_mixture_of_other_formulas": [{"formula": "DyPaO4", "space_group": "P4/mmm", "share_of_atoms": 0.5, "formation_energy_eV_per_atom": -4.136, "structure_is_from": "the Materials Project"}, {"formula": "Fe2O3", "space_group": "R-3c", "share_of_atoms": 0.417, "formation_energy_eV_per_atom": -1.703, "structure_is_from": "the Materials Project"}, {"formula": "O2", "share_of_atoms": 0.083}], "energy_above_that_mixture_meV_per_atom": 195}, "notes_on_the_results": {"notes": ["Through its 8 O, Dy shares edges with 2 Fe and 4 Pa, and corners with 4 Fe. Through its 4 O, Fe1 shares edges with 2 Dy, and corners with 4 Pa. Through its 4 O, Fe2 shares edges with 2 Pa, and corners with 4 Dy. Through its 8 O, Pa shares edges with 4 Dy and 2 Fe, and corners with 4 Fe.", "The formation energy is relative to hcp Dy (with weak ferromagnetic 5d moments in r²SCAN+U; another order or stacking of that metal may lie slightly lower), Fe's fitted energy, tetragonal Pa and O₂'s fitted energy.", "Formation energies here have false steps from one lanthanide to the next. In our tests against measurement, and relative to La₂O₃, the sesquioxides in plain r²SCAN are bound too weakly by 0.4 eV for each Pr, 0.25 for Nd and 0.1 for Sm, and too strongly for Tb to Tm. The steps are smaller in alloys. The energy above the hull mostly cancels these steps. These calculations overstate the lanthanides' contraction. In our r²SCAN tests against measured cells, insulators' volumes were typically 2% too large with Pr or Nd and 1 to 2% too small with Dy to Tm, against 0.5% too large with Y, La or Lu.", "In its magnetic order, a distortion shifts atoms by up to 0.01 Å, which is averaged out in the structure that is given.", "Occupations of the d shells' natural orbitals, out of 1 for each spin, with U = 2.5 eV on Fe: Fe1, majority 1.00, 0.99 × 4 and minority 0.23 × 2, 0.16, 0.12 × 2; Fe2, majority 0.99 × 3, 0.65, 0.64 and minority 0.41 × 2, 0.33, 0.27, 0.26.", "The electrons with a U may settle in several states, and this is the lowest that a search found in this cell.", "Spin–orbit coupling changes the gap by at most a third, and on average narrows the direct gaps by under a third of the least one, so the bands are taken not to be inverted by it.", "The earlier builds can't add it with PAW files that hold 4f electrons in the core. That build's U acts on slightly different orbitals, and its runs started from the ground state's moments, but not from its filling of the orbitals. The two runs' gaps are 0.39 eV with the coupling and 0.50 eV without it."]}, "run_times": {"relaxation_and_ground_state": ["The learned potential PET-OMat, first guess at the structure, which DFT may not use (12 atoms): 9 s on 4 vCPUs (AMD EPYC).", "Our DFT code, r²SCAN+U single point, 20 runs: from 9 s (12 atoms, 5×5×5 k-mesh, light settings) to 39 s (24 atoms, 54 k-points, spin-polarised, light settings) on 4 vCPUs (AMD EPYC), summing to 6.2 min.", "Our DFT code, r²SCAN+U single point, 8 runs (spin-polarised): from 18 s (24 atoms, 108 k-points, light settings) to 1.8 min (48 atoms, 54 k-points, light settings) on 16 vCPUs, summing to 6.8 min.", "Our DFT code, r²SCAN+U search for the lowest filling of the orbitals, 3 runs (spin-polarised, light settings): from 9 s (12 atoms, 3×3×3 k-mesh) to 12 s (24 atoms, 16 k-points) on 4 vCPUs (AMD EPYC), summing to 32 s.", "Our DFT code, r²SCAN+U relaxation, 6 runs (spin-polarised): from 55 s (24 atoms, 54 k-points, 5 steps) to 12 min (48 atoms, 45 k-points, 5 steps) on 16 vCPUs, summing to 21 min.", "Our DFT code, r²SCAN+U relaxation (12 atoms, 5×5×5 k-mesh, 9 steps): 48 s on 4 vCPUs (AMD EPYC).", "Our DFT code, r²SCAN+U single point with band energies, 2 runs (24 atoms, 128 k-points, spin-polarised): 2.1 min (bands at 47 k-points) and 3.1 min (bands at 125 k-points) on 16 vCPUs (Intel Xeon).", "Our DFT code, r²SCAN+U single point with band energies (24 atoms, 48 k-points, bands at 12 k-points, spin-polarised): 33 s on 16 vCPUs (Intel Xeon).", "Our DFT code, r²SCAN+U+SOC single point with band energies (24 atoms, 48 k-points, bands at 12 k-points, with a search for the band edges over many further k-points): 2.5 min on 16 vCPUs (Intel Xeon).", "Together these used 10 vCPU-hours."]}}